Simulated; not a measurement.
{"formula": "Ta3Pd2", "space_group": "I4/mmm", "property": "relaxed structure and formation energy", "method": {"name": "r²SCAN", "program": "dft", "known_error": "On alloys and other crystals with few anions or none in our tests, it missed measured formation enthalpies by 0.05 eV per atom and volumes by 1.5% on average. Its competing phases and elements may have used one too. Put on one zero, their energies agreed within 0.13 meV per atom in nine of ten, but about one magnetic run in fifty ended in another state."}, "notes": ["A learned potential took the relaxation's first steps, and DFT finished it. No distortion of lower symmetry was looked for, except any that an order of spins or orbitals brings, so the crystal may be unstable against one.", "The values with spin–orbit coupling rest on a further run, with no atom moved. All the others leave it out.", "The hull is built from a list of measured and predicted phases of these elements, in the same method. Most of those were relaxed by a learned potential and then loosely by DFT, which in a few left the potential's cell as it was.", "In our tests the cohesive energies of 22 transition metals missed by 0.4 eV per atom on average, and a compound carries its elements' errors in proportion.", "The states at the Fermi level are averaged over about 0.1 eV.", "A label such as Ta1 counts that element's sites, in the structure's order.", "The formation energy is relative to bcc Ta and fcc Pd (ferromagnetic in r²SCAN, unlike the real metal; the moments lower it by about 10 meV per atom).", "Our list of phases has no other structure of this formula, so none was compared."], "structure": {"cell": {"a": 3.279, "c": 15.525}, "sites": [["Ta", "2a", 0, 0, 0], ["Ta", "4e", 0, 0, 0.3923], ["Pd", "4e", 0, 0, 0.1984]], "relaxed_in": "r²SCAN", "before_relaxation": {"source": "a calculated one from the Open Quantum Materials Database", "space_group": "I4/mmm", "cell": {"a": 3.302, "c": 15.539}, "sites": [["Ta", "2a", 0, 0, 0], ["Ta", "4e", 0, 0, 0.3932], ["Pd", "4e", 0, 0, 0.1981]]}}, "values": {"formation_energy_eV_per_atom": -0.308, "energy_above_hull_meV_per_atom": 2, "cohesive_energy_eV_per_atom": 6.72, "band_gap_eV": 0.0, "states_at_fermi_level_per_eV_per_atom": 0.66, "unenhanced_sommerfeld_coefficient_mJ_per_K2_per_mol_of_atoms": 1.56, "density_g_per_cm3": 15.03, "volume_Å3_per_atom": 16.7, "magnetic_order": "none", "formation_energy_with_spin_orbit_eV_per_atom": -0.309, "band_gap_with_spin_orbit_eV": 0.0, "states_at_fermi_level_with_spin_orbit_per_eV_per_atom": 0.66, "dimensions_of_bonding": 3, "is_polar": false, "nearest_neighbours_Å": {"Ta–Pd": 2.71, "Ta–Ta": 2.86}, "neighbours": {"Ta1": "12 Ta (8 at 2.86 and 4 at 3.28 Å) and 2 Pd at 3.08 Å", "Ta2": "5 Pd (4 at 2.71 and 1 at 3.01 Å) and 9 Ta (4 at 2.86, 4 at 3.28 and 1 at 3.35 Å)", "Pd": "6 Ta (4 at 2.71, 1 at 3.01 and 1 at 3.08 Å) and 4 Pd at 2.82 Å"}, "lowest_mixture_of_other_formulas": [{"formula": "Ta2Pd", "space_group": "P4/nmm", "share_of_atoms": 0.6, "formation_energy_eV_per_atom": -0.267, "structure_is_from": "OQMD"}, {"formula": "TaPd", "space_group": "P4/nmm", "share_of_atoms": 0.4, "formation_energy_eV_per_atom": -0.374, "structure_is_from": "the Materials Project"}], "energy_above_that_mixture_meV_per_atom": 2}, "notes_on_the_results": {"notes": ["The relaxed crystal is itself among the listed phases, one from OQMD.", "No lower state came from starting with parallel or opposed spins."]}, "run_times": {"relaxation_and_ground_state": ["The learned potential PET-MAD, first guess at the structure, which DFT may not use (5 atoms): 9 s on 4 vCPUs (Intel Xeon).", "r²SCAN single point, 9 runs: from 5 s (5 atoms, 512 k-points, light settings) to 23 s (10 atoms, 256 k-points, spin-polarised, light settings) on 4 vCPUs (AMD EPYC), summing to 87 s.", "r²SCAN single point (10 atoms, 288 k-points, spin-polarised, light settings): 11 s on 16 vCPUs (AMD EPYC).", "r²SCAN relaxation, 2 runs (5 atoms): 11 s (512 k-points, 6 steps) and 12 s (1,125 k-points, 4 steps) on 4 vCPUs (AMD EPYC).", "r²SCAN single point with band energies (5 atoms, 576 k-points, bands at 223 k-points): 11 s on 4 vCPUs (AMD EPYC).", "r²SCAN single point with density of states (5 atoms, 243 k-points, 1,944-point k-mesh for the density of states): 9 s on 4 vCPUs (AMD EPYC).", "r²SCAN+SOC single point with density of states (5 atoms, 243 k-points, 1,944-point k-mesh for the density of states): 8 s on 16 vCPUs (AMD EPYC).", "Together these used 14 vCPU-minutes."]}}